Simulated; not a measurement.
{"formula": "YCrO3", "space_group": "C2/c", "property": "electric field gradients and quadrupole couplings", "method": {"name": "r²SCAN+U (U = 1 eV on Cr)", "program": "dft", "known_error": "In our tests on 74 crystals, none a known magnet or with a U, 83 quadrupole couplings lay typically 10% from the measured ones, but small ones can be far off, and in four salts with nearly degenerate d orbitals Fe's Mössbauer splittings were mostly 1.6 to 3 times too large."}, "notes": ["The gradients are for atoms at rest. Vzz is the tensor's principal value of largest size. A coupling is the size of eQVzz/h, for the isotope's tabulated quadrupole moment Q (Stone, IAEA, INDC(NDS)-0833, 2021). A site's number counts its element's sites in the structure's order.", "The gradients are those of the magnetic state, whose order, uneven filling of the orbitals or slight distortion can give a site a gradient or an asymmetry that the structure's symmetry forbids. Where it makes a site's atoms differ, the largest is given. An NQR line leaves out the hyperfine field of that order, which would split it.", "The remaining notes are on the crystal's structure and ground state.", "In our tests on oxides, the gap in r²SCAN with a U missed measured ones by 0.5 eV on average, and was about as often too wide as too narrow.", "r²SCAN+U can choose the wrong magnetic order, or give one to a crystal that really has none."], "caution": "Some of these results are doubtful; see the notes after them.", "values": {"sites": {"Y": {"Vzz_1e21_V_per_m2": -8.46, "asymmetry": 0.87}, "Cr1": {"Vzz_1e21_V_per_m2": -2.04, "asymmetry": 0.59, "isotope": "53Cr", "quadrupole_coupling_size_MHz": 7.39, "highest_NQR_line_MHz": 3.91}, "Cr2": {"Vzz_1e21_V_per_m2": 1.44, "asymmetry": 0.26, "isotope": "53Cr", "quadrupole_coupling_size_MHz": 5.21, "highest_NQR_line_MHz": 2.63}, "O1": {"Vzz_1e21_V_per_m2": 4.79, "asymmetry": 0.21, "Vzz_axis": "at 17° to its shortest bond (to Cr)", "isotope": "17O", "quadrupole_coupling_size_MHz": 2.97, "highest_NQR_line_MHz": 0.882}, "O2": {"Vzz_1e21_V_per_m2": 3.96, "asymmetry": 0.09, "Vzz_axis": "at 14° to its shortest bond (to Cr)", "isotope": "17O", "quadrupole_coupling_size_MHz": 2.45, "highest_NQR_line_MHz": 0.734}, "O3": {"Vzz_1e21_V_per_m2": 3.86, "asymmetry": 0.37, "Vzz_axis": "at 17° to its shortest bond (to Cr)", "isotope": "17O", "quadrupole_coupling_size_MHz": 2.39, "highest_NQR_line_MHz": 0.698}}}, "structure": {"cell": {"a": 9.385, "b": 5.37, "c": 9.312, "beta": 109.89}, "sites": [["Y", "8f", 0.1368, 0.2159, 0.6352], ["Cr", "4c", 0.25, 0.25, 0], ["Cr", "4e", 0, 0.2643, 0.25], ["O", "8f", 0.071, 0.2368, 0.0706], ["O", "8f", 0.1511, 0.479, 0.8342], ["O", "8f", 0.1618, 0.0219, 0.3543]], "relaxed_in": "r²SCAN+U (U = 1 eV on Cr)", "starting_structure": "a calculated one from the Alexandria database"}, "ground_state": {"method": "r²SCAN+U", "program": "dft", "energy_above_hull_meV_per_atom": 53, "magnetic_order": "ferrimagnetic"}, "notes_on_the_results": {"notes": ["By Löwdin's projections, O1's p orbital along the axis of Vzz holds 1.62 electrons, and the two across it 1.72 each on average; O2's p orbital along the axis of Vzz holds 1.62 electrons, and the two across it 1.71 each on average; O3's p orbital along the axis of Vzz holds 1.63 electrons, and the two across it 1.71 each on average. These counts move charge from anions to cations, so they compare only between sites with like neighbours, and to about 0.03 electron. In our tests an imbalance of under 0.2 electron followed the gradient poorly.", "Where the asymmetry is near 1, Vzz's sign and axis say little.", "The remaining notes are on the crystal's structure and ground state.", "The crystal lies 53 meV per atom above another structure of this formula, one from the Materials Project in space group Pnma.", "Its opposed Cr moments are equal, as in an antiferromagnet, and it counts as ferrimagnetic only because no symmetry relates their sites."]}, "run_times": {"this_property": ["r²SCAN+U single point with electric field gradients (20 atoms, 192 k-points, spin-polarised): 26 s on 16 vCPUs (AMD EPYC).", "r²SCAN+U single point (20 atoms, 192 k-points, spin-polarised): 31 s on 16 vCPUs (AMD EPYC).", "Together these used 15 vCPU-minutes."]}}